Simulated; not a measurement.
{"formula": "C6H12N6O10Zn", "space_group": "P-1", "property": "refractive index and optical absorption", "method": {"name": "r²SCAN+rVV10 by independent particles, moved to HSE06's gap, without excitons, local fields, phonons or spin–orbit coupling", "program": "dft", "known_error": "In our tests on 54 crystals with direct gaps over 1.2 eV, it missed the refractive index measured below the gap by 3% on average, while Abbe numbers were about a quarter too high, and absorption near the edge was often only half the measured."}, "notes": ["Local fields would lower the index and the absorption most for light polarised perpendicular to its chains.", "Coordinates of k are in the reciprocal axes of the conventional cell.", "The remaining notes are on the crystal's structure and ground state.", "The gap in r²SCAN+rVV10 is typically 20 to 30% too narrow, by our tests."], "values": {"refractive_index_at_long_wavelengths": 1.71, "electronic_permittivity": 2.94, "refractive_index_at_589_nm": 1.75, "refractive_index_at_589_nm_by_polarisation": {"at 19° from a": 1.54, "at 7° from b": 1.79, "at 35° from c": 1.89}, "birefringence_at_long_wavelengths": 0.317, "birefringence_at_589_nm": 0.349, "abbe_number": 28, "onset_of_direct_absorption_at_1_per_μm_eV": 4.28, "onset_above_band_gap_eV": 0.2, "onset_of_direct_absorption_at_10_per_μm_eV": 4.37, "direct_absorption_at_589_nm_per_μm": 0, "efficiency_of_an_ideal_solar_cell_0.5_μm_thick_by_direct_absorption_percent": 0.0}, "structure": {"cell": {"a": 6.146, "b": 7.479, "c": 7.887, "alpha": 103.77, "beta": 101.89, "gamma": 109.22}, "sites": [["Zn", "1a", 0, 0, 0], ["C", "2i", 0.3542, 0.1209, 0.3652], ["C", "2i", 0.395, 0.7661, 0.3058], ["C", "2i", 0.4908, 0.0924, 0.5153], ["O", "2i", 0.0479, 0.2301, 0.5764], ["O", "2i", 0.1608, 0.8769, 0.809], ["O", "2i", 0.2284, 0.5105, 0.8058], ["O", "2i", 0.2403, 0.5061, 0.5315], ["O", "2i", 0.2494, 0.2973, 0.0436], ["N", "2i", 0.1714, 0.4149, 0.6354], ["N", "2i", 0.2496, 0.9795, 0.2044], ["N", "2i", 0.2719, 0.8014, 0.1707], ["H", "2i", 0.0855, 0.8408, 0.6769], ["H", "2i", 0.1799, 0.7572, 0.8259], ["H", "2i", 0.2134, 0.3605, 0.9514], ["H", "2i", 0.3278, 0.2589, 0.3769], ["H", "2i", 0.3998, 0.6183, 0.2725], ["H", "2i", 0.4198, 0.3205, 0.0686]], "relaxed_in": "r²SCAN+rVV10", "starting_structure": "a measured one from the Crystallography Open Database"}, "ground_state": {"method": "r²SCAN+rVV10", "program": "dft", "energy_above_hull_meV_per_atom": 422, "magnetic_order": "none"}, "notes_on_the_results": {"notes": ["Every transition is moved up by 1.36 eV, which makes the least direct gap 4.11 eV, as in HSE06. The band gap in HSE06 is 4.08 eV, and without phonons nothing is absorbed between the two.", "The transition across r²SCAN+rVV10's least direct gap, at the zone-boundary point k = (0, 0.5, 0), is forbidden or nearly so: its Kane energy 2|p|²/m is under 0.01 eV. The first transition at that point whose mean Kane energy is 1 eV or more lies 1.27 eV higher.", "Some polarisation reaches 1 per μm at 4.24 eV, and at 4.36 eV all of them do, a spread of 0.12 eV. The first polarisation lies at 52° from b and the last at 34° from a, 71° apart.", "Up to 11 eV, the mean ε₂, smoothed, has 5 peaks, of which the lowest in energy and the most prominent are 0.64 at 4.4 eV, 4.4 at 5.5 eV, 5.6 at 6.9 eV and 1.5 at 9.3 eV.", "The onsets share the error of HSE06's gap. In our tests on crystals other than halides to which it gave 4 to 6 eV, HSE06 missed 14 measured band gaps by 0.4 eV on average, nearly always too narrow, and 28 edges of absorption by as much, either way.", "The remaining notes are on the crystal's structure and ground state.", "Its volume ends 6% smaller than in the measured structure from which it began. The calculation leaves out thermal and zero-point expansion."]}, "run_times": {"this_property": ["HSE06 single point with band energies (35 atoms, 36 k-points, bands at 8 k-points): 37 s on 16 vCPUs (AMD EPYC).", "r²SCAN+rVV10 single point with independent-particle optics, 2 runs (35 atoms, 60 k-points): 21 s (1 k-point for the optics, 49 empty bands) and 3.2 min (81 empty bands) on 16 vCPUs (AMD EPYC).", "Together these used 67 vCPU-minutes."]}}